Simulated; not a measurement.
{"title": "The residual resistivity of Rh (fcc) with V on sites of Rh, 12.0 for each 100 of all its sites", "composition, at.%": {"Rh": 88.0, "V": 12.0}, "the perfect crystal": "Rh (fcc), Fm-3m (225)", "series": ["The residual resistivity of Rh (fcc) with V on sites of Rh", "The residual resistivity of Rh (fcc) with defects, about 12 for each 100 of all the crystal's sites", "The residual resistivity of metals with V on sites of the host, about 12 for each 100 of all the crystal's sites"], "method": "The Kubo–Greenwood formula, summed by our own script on the levels and velocities of plane-wave PAW DFT in VASP 6.6.1, in r²SCAN, PBEsol and LDA, all on structures that PBEsol relaxed at 400 eV on 2×2×2 k-points. Each method has one self-consistent run on each cell, on 8 other inequivalent k-points, at 400 eV, with a Gaussian smearing of 0.1 eV and the PBE PAW datasets V_pv and Rh. These cells have no spin, since PBEsol, begun with parallel moments, had kept none over 0.15 μB by the end of its relaxation, though its iterations can lose weak ones. A periodic cell conducts perfectly by itself, so each one's conductivity, as a mean over directions, was summed with an added scattering rate η of 0.1 to 0.5 eV (a Lorentzian's half width), and fitted to 1/(ρ + aη) + cη. The result is the cells' mean ρ, and the extrapolation is our own. The atoms are at rest, so it leaves out phonons, as well as grain boundaries, surfaces, spin–orbit coupling and localisation beyond the cell.", "structures found by": "Three supercells of different shapes each had 208 Rh sites. In each, 25 random Rh atoms were replaced by V. Each cell was shaken and relaxed on the learned potential PET-MAD, and PBEsol then relaxed its atoms and its cell. The disorder is frozen in, and wasn't annealed. We didn't calculate whether the crystal would hold so much, or would hold it in this form, so a real film may instead have other defects, clusters or a second phase.", "our tests": "We compared about 680 of our results with about 3 defects for each 100 sites, in PBEsol, with the dilute limit by another method and program, which they needn't match exactly. In hosts with ample carriers, about 530 defects with no spin gave a median of 0.99 times that limit, with four fifths between 0.78 and 1.22 times, and all between 0.3 and 2.5. Another 70 weak scatterers, whose limit is under 5 µΩ·cm, gave 0.8 to 2.3 times, and 34 that were run with spin 0.2 to 1.9. In semimetals and other hosts with few carriers, 46 gave 0.1 to 3.3 times. That leaves out the cases that we call unresolved and ten whose guests lay in another place, and no larger amount was compared. The functionals share these errors, so their spread is no bound on them.", "lab check": "This method narrowly passed its lab check on crystals. r²SCAN (or PBEsol, for three with moments) was off by a factor of 1.32 on average, where our limit for passing is 1.35, against the measured residual resistivities of 21 crystals with 2 to 26% of vacancies or solutes. It gave 0.6 to 1.3 times the measured value, but 3.5 times for one nitride whose perfect crystal is unstable. It put in the right order all ten pairs that differ only in amount, and whose measured values differ by over 20%. None had interstitials or exchanged atoms, and none was of NiAl, TiN, Ru, Mo, Rh or Ir.", "results": {"r²SCAN": {"the residual resistivity, in µΩ·cm": 29.9, "the same from each cell alone, µΩ·cm": [29.5, 30.8, 29.3], "the same from η of 0.2 to 0.6 eV, µΩ·cm": 30.5, "the same for the perfect crystal, which should give zero, µΩ·cm": 0.3, "states at the Fermi level, per eV and atom": 1.0, "the perfect crystal's states there": 1.1}, "PBEsol": {"the residual resistivity, in µΩ·cm": 29.1, "the same from each cell alone, µΩ·cm": [28.8, 29.7, 28.9], "the same from η of 0.2 to 0.6 eV, µΩ·cm": 29.9, "the same for the perfect crystal, which should give zero, µΩ·cm": 0.3, "states at the Fermi level, per eV and atom": 1.1, "the perfect crystal's states there": 1.2}, "LDA": {"the residual resistivity, in µΩ·cm": 28.8, "the same from each cell alone, µΩ·cm": [28.3, 29.5, 28.5], "the same from η of 0.2 to 0.6 eV, µΩ·cm": 29.5, "the same for the perfect crystal, which should give zero, µΩ·cm": 0.3, "states at the Fermi level, per eV and atom": 1.1, "the perfect crystal's states there": 1.2}}, "the methods' range, as % of their mean": 4, "the resistivity over the number of defects for each 100 of all the sites, µΩ·cm": {"r²SCAN": 2.5, "PBEsol": 2.4, "LDA": 2.4}, "each element's rough share of the states at the Fermi level within the atoms' spheres, in r²SCAN, %": {"Rh": 90, "V": 10}, "the relaxed cells, in PBEsol": {"density, g/cm³": 12.0, "the perfect crystal's density, g/cm³": 12.7, "swelling over the perfect crystal with as many sites, % by volume (unsure by 0.5 points or more)": -0.6, "the largest principal strain of any cell against the perfect crystal, at equal volumes, % (unsure by up to 2 points)": 0.1, "rms move of the atoms from their sites, Å": 0.05, "shortest and typical distance from an atom of the first element to the nearest of the second, Å": {"V–V": [2.68, 2.83], "V–Rh": [2.51, 2.57], "Rh–Rh": [2.57, 2.63]}}, "the first cell": {"vectors, Å": [[3.768, -9.431, 9.414], [3.76, -7.547, -11.295], [13.173, 5.657, 0.005]], "atoms, Å": [["V", 15.06, -13.27, -1.94], ["V", 18.81, -9.46, -1.84], ["V", 15.07, -11.2, 0.0], ["V", 7.58, -5.73, -9.43], ["V", 5.66, -9.43, -7.65], ["V", 11.28, -3.86, -7.48], ["V", 5.66, -11.37, -5.6], ["V", 15.01, -5.65, -1.87], ["V", 9.4, -13.12, 0.0], ["V", 5.64, -7.58, -5.64], ["V", 7.55, -9.43, -1.87], ["V", 13.18, -9.44, 3.74], ["V", 5.65, -5.66, -3.78], ["V", 9.45, -3.87, -1.93], ["V", 16.94, -3.78, 5.66], ["V", 18.78, -7.55, 3.74], ["V", 5.6, -3.8, -1.85], ["V", 7.45, -1.82, -1.92], ["V", 9.48, 0.07, -1.93], ["V", 3.78, -7.52, 0.04], ["V", 9.48, -1.9, 0.14], ["V", 9.32, -7.59, 5.64], ["V", 11.27, -5.66, 5.68], ["V", 13.24, -3.72, 5.66], ["V", 11.29, 3.76, 0.01], ["Rh", 16.89, -3.77, -9.41], ["Rh", 16.99, -5.64, -7.5], ["Rh", 16.95, -7.51, -5.62], ["Rh", 15.08, -11.35, -3.8], ["Rh", 16.95, -9.44, -3.75], ["Rh", 18.81, -7.54, -3.76], ["Rh", 16.89, -11.35, -1.89], ["Rh", 11.29, -5.63, -9.42], ["Rh", 13.09, -3.74, -9.43], ["Rh", 15.0, -1.92, -9.48], ["Rh", 9.38, -9.43, -7.52], ["Rh", 11.28, -7.56, -7.54], ["Rh", 13.15, -5.62, -7.53], ["Rh", 15.07, -3.77, -7.5], ["Rh", 9.4, -11.32, -5.63], ["Rh", 11.28, -9.42, -5.66], ["Rh", 13.16, -7.53, -5.64], ["Rh", 15.05, -5.67, -5.65], ["Rh", 17.01, -3.77, -5.68], ["Rh", 9.41, -13.21, -3.74], ["Rh", 11.29, -11.3, -3.77], ["Rh", 13.18, -9.44, -3.77], ["Rh", 15.06, -7.51, -3.76], ["Rh", 16.95, -5.66, -3.76], ["Rh", 9.42, -15.05, -1.82], ["Rh", 11.27, -13.25, -1.79], ["Rh", 13.22, -11.33, -1.85], ["Rh", 15.06, -9.42, -1.85], ["Rh", 16.93, -7.54, -1.87], ["Rh", 16.96, -9.44, -0.02], ["Rh", 18.84, -7.56, -0.02], ["Rh", 5.65, -7.54, -9.41], ["Rh", 9.5, -3.75, -9.43], ["Rh", 7.47, -7.57, -7.51], ["Rh", 9.42, -5.64, -7.56], ["Rh", 13.11, -1.92, -7.56], ["Rh", 15.05, 0.04, -7.51], ["Rh", 7.41, -9.45, -5.66], ["Rh", 9.4, -7.55, -5.66], ["Rh", 11.28, -5.65, -5.66], ["Rh", 13.19, -3.78, -5.68], ["Rh", 15.07, -1.86, -5.65], ["Rh", 7.52, -11.3, -3.76], ["Rh", 9.39, -9.42, -3.75], ["Rh", 11.29, -7.55, -3.74], ["Rh", 13.18, -5.65, -3.74], ["Rh", 15.06, -3.79, -3.72], ["Rh", 7.52, -13.2, -1.87], ["Rh", 9.43, -11.32, -1.87], ["Rh", 11.27, -9.43, -1.87], ["Rh", 13.21, -7.55, -1.88], ["Rh", 16.92, -3.77, -1.87], ["Rh", 7.51, -15.09, 0.0], ["Rh", 11.31, -11.34, 0.0], ["Rh", 13.2, -9.44, 0.02], ["Rh", 15.04, -7.52, -0.02], ["Rh", 16.92, -5.67, -0.01], ["Rh", 13.21, -11.35, 1.87], ["Rh", 15.04, -9.45, 1.92], ["Rh", 16.97, -7.54, 1.9], ["Rh", 3.8, -7.56, -7.52], ["Rh", 5.67, -5.65, -7.57], ["Rh", 7.52, -3.81, -7.57], ["Rh", 7.48, -5.68, -5.65], ["Rh", 9.44, -3.77, -5.68], ["Rh", 11.27, -1.9, -5.65], ["Rh", 13.2, 0.01, -5.66], ["Rh", 5.64, -9.42, -3.78], ["Rh", 7.5, -7.54, -3.8], ["Rh", 9.39, -5.64, -3.76], ["Rh", 11.26, -3.75, -3.75], ["Rh", 13.18, -1.89, -3.78], ["Rh", 15.07, 0.01, -3.78], ["Rh", 5.67, -11.29, -1.87], ["Rh", 9.39, -7.58, -1.87], ["Rh", 11.28, -5.63, -1.88], ["Rh", 13.19, -3.8, -1.88], ["Rh", 15.06, -1.91, -1.85], ["Rh", 7.54, -11.34, -0.01], ["Rh", 9.37, -9.44, -0.01], ["Rh", 11.28, -7.53, 0.02], ["Rh", 13.19, -5.67, -0.02], ["Rh", 15.06, -3.77, 0.01], ["Rh", 7.53, -13.22, 1.91], ["Rh", 9.42, -11.35, 1.85], ["Rh", 11.33, -9.44, 1.93], ["Rh", 13.18, -7.57, 1.92], ["Rh", 15.07, -5.67, 1.89], ["Rh", 16.93, -3.76, 1.87], ["Rh", 15.04, -7.55, 3.8], ["Rh", 16.95, -5.67, 3.8], ["Rh", 3.8, -5.67, -5.63], ["Rh", 5.65, -3.8, -5.65], ["Rh", 7.55, -1.87, -5.62], ["Rh", 3.81, -7.52, -3.78], ["Rh", 7.48, -3.77, -3.7], ["Rh", 9.38, -1.9, -3.68], ["Rh", 11.26, -0.03, -3.76], ["Rh", 13.21, 1.87, -3.78], ["Rh", 5.64, -7.55, -1.88], ["Rh", 7.48, -5.65, -1.9], ["Rh", 11.18, -1.87, -1.84], ["Rh", 13.2, 0.0, -1.87], ["Rh", 5.62, -9.41, -0.01], ["Rh", 7.52, -7.56, -0.01], ["Rh", 9.41, -5.64, -0.01], ["Rh", 11.26, -3.76, -0.01], ["Rh", 13.17, -1.89, 0.0], ["Rh", 15.07, -0.05, -0.01], ["Rh", 5.66, -11.32, 1.92], ["Rh", 7.54, -9.43, 1.88], ["Rh", 9.41, -7.56, 1.91], ["Rh", 11.27, -5.66, 1.92], ["Rh", 13.17, -3.79, 1.9], ["Rh", 15.08, -1.89, 1.88], ["Rh", 7.5, -11.34, 3.76], ["Rh", 9.42, -9.39, 3.79], ["Rh", 11.29, -7.51, 3.81], ["Rh", 13.16, -5.62, 3.82], ["Rh", 15.05, -3.75, 3.8], ["Rh", 13.16, -7.59, 5.65], ["Rh", 15.08, -5.64, 5.64], ["Rh", 3.83, -3.78, -3.77], ["Rh", 5.67, -1.89, -3.73], ["Rh", 7.57, -0.01, -3.77], ["Rh", 3.8, -5.64, -1.9], ["Rh", 11.28, 1.88, -1.87], ["Rh", 13.17, 3.79, -1.87], ["Rh", 5.64, -5.66, -0.02], ["Rh", 7.63, -3.69, -0.14], ["Rh", 11.26, -0.02, -0.01], ["Rh", 13.15, 1.93, 0.01], ["Rh", 5.61, -7.56, 1.86], ["Rh", 7.53, -5.65, 1.88], ["Rh", 9.41, -3.75, 1.86], ["Rh", 11.3, -1.88, 1.87], ["Rh", 13.19, 0.02, 1.89], ["Rh", 5.62, -9.44, 3.77], ["Rh", 7.54, -7.55, 3.79], ["Rh", 9.43, -5.69, 3.86], ["Rh", 11.32, -3.8, 3.83], ["Rh", 13.19, -1.9, 3.83], ["Rh", 15.06, 0.01, 3.79], ["Rh", 5.63, -11.32, 5.64], ["Rh", 7.53, -9.42, 5.66], ["Rh", 15.07, -1.92, 5.67], ["Rh", 11.29, -7.54, 7.5], ["Rh", 13.17, -5.66, 7.54], ["Rh", 15.07, -3.78, 7.52], ["Rh", 1.88, -3.78, -1.88], ["Rh", 3.78, -1.92, -1.9], ["Rh", 5.65, 0.01, -1.89], ["Rh", 3.78, -3.77, -0.01], ["Rh", 5.7, -1.93, -0.07], ["Rh", 7.61, -0.1, -0.09], ["Rh", 9.41, 1.9, 0.01], ["Rh", 3.77, -5.66, 1.85], ["Rh", 5.66, -3.76, 1.87], ["Rh", 7.56, -1.9, 1.83], ["Rh", 9.42, -0.01, 1.86], ["Rh", 11.28, 1.91, 1.87], ["Rh", 3.77, -7.55, 3.79], ["Rh", 5.66, -5.66, 3.75], ["Rh", 7.52, -3.78, 3.75], ["Rh", 9.41, -1.89, 3.77], ["Rh", 11.31, -0.04, 3.78], ["Rh", 5.64, -7.58, 5.65], ["Rh", 7.54, -5.66, 5.65], ["Rh", 9.43, -3.8, 5.66], ["Rh", 11.3, -1.92, 5.64], ["Rh", 5.61, -9.42, 7.53], ["Rh", 7.53, -7.52, 7.53], ["Rh", 9.44, -5.66, 7.5], ["Rh", 1.9, -1.89, -0.01], ["Rh", 3.77, 0.02, 0.02], ["Rh", 5.65, 1.91, -0.01], ["Rh", 1.87, -3.75, 1.91], ["Rh", 3.74, -1.89, 1.91], ["Rh", 5.63, 0.02, 1.87], ["Rh", 3.71, -3.73, 3.81], ["Rh", 3.77, -5.63, 5.65], ["Rh", 3.75, -7.55, 7.54], ["Rh", 20.66, -11.31, -1.87]]}, "run_times": ["relaxations with the learned potential PET-MAD, and not DFT, 4 runs (208 atoms): 20 to 39 s each on 4 vCPUs (AMD EPYC, Intel Xeon).", "PBEsol test for moments, in VASP, 3 runs (208 atoms): 3,076 to 6,369 s each on 32 vCPUs (AMD EPYC, Intel Xeon).", "PBEsol relaxation, in VASP, 4 runs (208 atoms): 1,520 to 7,230 s each on 32 vCPUs (AMD EPYC, Intel Xeon).", "r²SCAN single point with optical matrix elements, in VASP, 6 runs (208 atoms): 2,583 to 9,793 s each on 32 vCPUs (AMD EPYC).", "PBEsol single point with optical matrix elements, in VASP, 6 runs (208 atoms): 1,540 to 8,979 s each on 32 vCPUs (AMD EPYC, Intel Xeon).", "LDA single point with optical matrix elements, in VASP, 6 runs (208 atoms): 1,987 to 6,207 s each on 32 vCPUs (AMD EPYC)."]}